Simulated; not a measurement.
{"formula": "FrRbHgF4", "space_group": "I4mm", "property": "refractive index and optical absorption", "method": {"name": "r²SCAN by independent particles, moved to HSE06's gap, without excitons, local fields, phonons or spin–orbit coupling", "program": "dft", "known_error": "In our tests on 54 crystals with direct gaps over 1.2 eV, it missed the refractive index measured below the gap by 3% on average, while Abbe numbers were about a quarter too high, and absorption near the edge was often only half the measured."}, "notes": ["If p, d or f levels of Hg form a band edge, spin–orbit coupling mixes them, which can brighten a weak or forbidden transition, though not one that parity forbids.", "The onsets share the error of HSE06's gap. In our tests on 150 semiconductors to which it gave 1 to 4 eV, HSE06 missed the measured gap by 0.3 eV on average, and was up to about 1 eV too narrow in ionic ones.", "Coordinates of k are in the reciprocal axes of the conventional cell.", "The remaining notes are on the crystal's structure and ground state.", "Nearly all the compounds of Fr from which the hull is built are copies of like elements' compounds, so a missing competing phase is likelier than usual.", "The gap of a halide in r²SCAN is typically 25 to 35% too narrow, by our tests.", "With spin–orbit coupling a gap in r²SCAN is usually too narrow, so it needn't be nearer the real one than the gap without."], "caution": "Some of these results are doubtful; see the notes after them.", "values": {"refractive_index_at_long_wavelengths": 1.59, "electronic_permittivity": 2.52, "refractive_index_at_589_nm": 1.61, "birefringence_at_long_wavelengths": 0.004, "birefringence_at_589_nm": 0.002, "abbe_number": 42, "onset_of_direct_absorption_at_1_per_μm_eV": 5.11, "onset_above_band_gap_eV": 1.44, "onset_of_direct_absorption_at_10_per_μm_eV": 5.24, "direct_absorption_at_589_nm_per_μm": 0, "efficiency_of_an_ideal_solar_cell_0.5_μm_thick_by_direct_absorption_percent": 0.0}, "structure": {"cell": {"a": 4.63, "c": 14.317}, "sites": [["Fr", "2a", 0, 0, 0], ["Rb", "2a", 0, 0, 0.2836], ["Hg", "2a", 0, 0, 0.6436], ["F", "2a", 0, 0, 0.4862], ["F", "2a", 0, 0, 0.7992], ["F", "4b", 0, 0.5, 0.1537]], "relaxed_in": "r²SCAN", "starting_structure": "a guess, made by putting other elements into another crystal's structure, with its cell estimated from like compounds, by learned potentials and a fit to DFT's volumes"}, "ground_state": {"method": "r²SCAN", "program": "dft", "energy_above_hull_meV_per_atom": 11, "magnetic_order": "none"}, "notes_on_the_results": {"notes": ["Every transition is moved up by 1.26 eV, which makes the least direct gap 5.11 eV, as in HSE06. The band gap in HSE06 is 3.68 eV, and without phonons nothing is absorbed between the two.", "The transition across r²SCAN's least direct gap, at a point near k = (0.2, 0, 0), is weak: its Kane energy 2|p|²/m is 0.83 eV, as a mean over polarisations (1.2 across c and 0.12 along c). The first transition at that point whose mean Kane energy is 1 eV or more lies 1.07 eV higher.", "The polarisations' onsets lie close together: their spread, from where one reaches 1 per μm to where all do, is 0.03 eV.", "Up to 12 eV, the mean ε₂, smoothed by 0.1 eV, has peaks of 1.1 at 5.6 eV, 1.8 at 6.5 eV, 0.80 at 8.5 eV and 1.4 at 10.1 eV.", "Spin–orbit coupling, which is left out, narrows the least direct gap by 0.19 eV, and may move the onsets by as much."]}, "run_times": {"this_property": ["HSE06 single point with band energies (7 atoms, 75 k-points, bands at 6 k-points): 10 s on 16 vCPUs (AMD EPYC).", "r²SCAN single point with independent-particle optics, 2 runs (7 atoms, 100 k-points): 25 s (1 k-point for the optics, 16 empty bands) and 2.5 min (30 empty bands, k·p interpolation between the k-points) on 4 vCPUs (Intel Xeon).", "Together these used 14 vCPU-minutes."]}}